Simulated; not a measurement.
{"film": "amorphous In–Ga oxide (In:Ga = 1:5)", "defect": "an oxygen vacancy", "method": "Plane-wave PAW DFT in VASP 6.6.1, with the potentials In_d, Ga_d_GW, Zn, O and H, at 450 eV, in a periodic amorphous cell of about 72 metal atoms, made self-consistent at the one k-point (¼, ¼, ¼). Each run begins with a rough one in PBEsol, which in a charged cell gives a BRMIX warning, as it starts from neutral atoms. Every run is a single point at a structure that r²SCAN relaxed in our DFT code, in a cell that a learned potential had quenched. A defect's structure is a minimum from a search about one site. It needn't be the lowest there, nor its charge the stable one. The cell has one defect for about 100 O, and a uniform background cancels any charge. Its O are matched to the perfect film's by the least movement, which also names any vacant site, and a distance from the defect is from the nearest of that site and its H. r²SCAN and LAK are meta-GGAs, and HSE06 is a screened hybrid. A hyperfine coupling, as ESR or ENDOR sees it, is between the cell's one unpaired electron and a nucleus, with the atoms at rest, scalar relativity and no spin–orbit coupling. It has an isotropic (Fermi contact) part and a dipolar one, and its principal values include both. The core's polarisation is included for O, and left out for the metals. The nuclear g-factors are 5.586 for ¹H, −0.758 for ¹⁷O, 1.231 for ¹¹⁵In, 1.344 for ⁶⁹Ga and 0.350 for ⁶⁷Zn, from PySCF's table. An atom's spin is that within its own sphere, so the atoms' spins add up to less than one, and H's small sphere holds only about 37% of a neutral H atom's. The spread is the share of the atoms over which the spin lies, by the participation ratio of their spins' sizes. The pattern's standard deviation is that in field of all the ESR lines together, resolved splittings included, from the couplings of all the cell's In, Ga and H, taken as those isotopes, over all directions, at a g of 2 and in a much greater field. It isn't one line's width, and where one nucleus gives most of it, ESR may see separate lines. In, Ga and Zn count as bonded to O within 2.65, 2.35 and 2.5 Å, and to H within 2.45, 2.2 and 2.25, and H to O within 1.3.", "film's_making": "The film is modelled by 8 cubic, periodic and stoichiometric cells of 180 atoms, with no surface and no hydrogen of their own. A learned potential cooled each from a melt, at 10 K/ps from 1,900 to 700 K, at no pressure. r²SCAN relaxed the cells to zero pressure, though a cube keeps a shear stress of about 1 GPa, and aged them: it put a vacancy (neutral, and +2) or a proton at each O, or a hydride beside each metal atom, relaxed, undid that and relaxed again, and kept any form that was over 0.04 eV lower with no O–O or metal–metal bond. A wider search can still find lower ones. A sputtered or ALD film isn't made so, and its structure may differ.", "known_errors": "Such a form is almost never the stable one, and many sites have none. Of about 2,100, 99% lay over the mean of the two neighbouring charges in HSE06, and a neutral H atom by 1.7 to 3.2 eV. In eight small radicals in r²SCAN, each element's largest principal values were on average within 3% of those of PySCF with all electrons. In another, whose spin lies in a p orbital of O, r²SCAN's isotropic part there was 50% too large, and HSE06's 4%. At a Zn with spin in its d shell, the core's term that is left out can exceed the isotropic coupling. In six defects' cells in r²SCAN, four k-points moved the largest isotropic coupling by at most 3%, though in three the gap closed, so a larger cell, which wasn't tried, might not hold the electron so. LAK's and HSE06's values are at r²SCAN's structure, and would differ at their own. No second code has repeated a film.", "lab_check": "Against the largest principal values at ten nuclei, of interstitial Zn in ZnSe, H in CaF₂, muonium in MgO and the radicals ZnH, GaO and InO, HSE06's median miss was 5%, with eight within 30%, which passes our bars of 15% and three quarters. r²SCAN's was 5%, and LAK's 6%. But the only Ga and In among them, in GaO and InO, were 46 and 68% too small in HSE06, 30 and 44% in r²SCAN, and 10 and 12% in LAK. We found no measured coupling of a vacancy, or in a film.", "series": "Hyperfine couplings: oxygen vacancies in amorphous In–Ga oxide (In:Ga = 1:5)", "cell": {"name": "cell 3, site 95", "atoms_with_no_defect": "In12 Ga60 O108", "side_Å": 13.06, "film's_density_g/cm³": 5.5}, "charge": "+1", "metals_about_the_vacant_site_in_the_perfect_film": "Ga3", "electrons": "one more than O²⁻, OH⁻, H⁻ and H₂ need", "spin's_spread": {"r²SCAN": 0.034, "LAK": 0.034, "HSE06": 0.03}, "atom_with_the_most_spin_in_its_sphere": {"r²SCAN": "Ga 30", "LAK": "Ga 30", "HSE06": "Ga 30"}, "nuclei,_which_are_any_H_and_the_atoms_with_the_most_spin_or_contact_density": [{"nucleus": "⁶⁹Ga of atom 30", "neighbours": "O at 1.84, 1.86 and 1.90 Å; nearest metal Ga at 2.91 Å", "from_the_defect_Å": 1.82, "in_the_perfect_film": "O at 1.82, 1.84, 1.85 and 1.87 Å; nearest metal Ga at 2.88 Å", "moved_from_there_Å": 0.08, "spin_in_s,_p_and_d": {"r²SCAN": "0.113 0.113 0.007", "LAK": "0.115 0.110 0.005", "HSE06": "0.116 0.115 0.009"}, "isotropic_coupling_MHz": {"r²SCAN": 2190, "LAK": 2263, "HSE06": 2217}, "principal_values_MHz": {"r²SCAN": [2116, 2121, 2332], "LAK": [2186, 2190, 2414], "HSE06": [2142, 2146, 2364]}}, {"nucleus": "¹⁷O of atom 86", "neighbours_(and_how_many_O_each_metal_has)": "Ga at 1.91 Å (4 O), Ga at 1.97 Å (4 O), Ga at 2.10 Å (4 O)", "from_the_defect_Å": 1.66, "in_the_perfect_film": "Ga at 1.85 Å (4 O), Ga at 2.02 Å (5 O), Ga at 2.03 Å (5 O)", "moved_from_there_Å": 1.11, "spin_in_s,_p_and_d": {"r²SCAN": "0.011 0.048 0.000", "LAK": "0.010 0.053 0.000", "HSE06": "0.011 0.044 0.000"}, "isotropic_coupling_MHz": {"r²SCAN": -97, "LAK": -97, "HSE06": -98}, "principal_values_MHz": {"r²SCAN": [-86, -87, -117], "LAK": [-87, -87, -117], "HSE06": [-88, -88, -119]}}, {"nucleus": "¹⁷O of atom 104", "neighbours_(and_how_many_O_each_metal_has)": "Ga at 1.84 Å (3 O), Ga at 1.89 Å (4 O), Ga at 1.99 Å (5 O)", "from_the_defect_Å": 2.83, "in_the_perfect_film": "Ga at 1.82 Å (4 O), Ga at 1.90 Å (4 O), Ga at 1.96 Å (5 O)", "moved_from_there_Å": 0.05, "spin_in_s,_p_and_d": {"r²SCAN": "0.006 0.047 0.000", "LAK": "0.006 0.051 0.000", "HSE06": "0.006 0.045 0.000"}, "isotropic_coupling_MHz": {"r²SCAN": -55.2, "LAK": -57.7, "HSE06": -55.7}, "principal_values_MHz": {"r²SCAN": [-44.8, -45.7, -75.0], "LAK": [-47.8, -48.2, -77.0], "HSE06": [-45.4, -46.6, -75.2]}}, {"nucleus": "⁶⁹Ga of atom 39", "neighbours": "O at 1.87, 1.88, 1.95 and 1.97 Å; nearest metal Ga at 2.87 Å", "from_the_defect_Å": 1.78, "in_the_perfect_film": "O at 1.82, 1.84, 1.87 and 1.90 Å; nearest metal Ga at 2.94 Å", "moved_from_there_Å": 0.23, "spin_in_s,_p_and_d": {"r²SCAN": "0.009 0.015 0.007", "LAK": "0.007 0.012 0.007", "HSE06": "0.009 0.016 0.007"}, "isotropic_coupling_MHz": {"r²SCAN": 180, "LAK": 152, "HSE06": 169}, "principal_values_MHz": {"r²SCAN": [167, 168, 205], "LAK": [138, 139, 179], "HSE06": [156, 157, 195]}}, {"nucleus": "⁶⁹Ga of atom 55", "neighbours": "O at 1.83, 1.86, 2.02 and 2.10 Å; nearest metal Ga at 2.97 Å", "from_the_defect_Å": 3.67, "in_the_perfect_film": "O at 1.81, 1.85, 1.87 and 1.93 Å; nearest metal Ga at 2.73 Å", "moved_from_there_Å": 0.32, "spin_in_s,_p_and_d": {"r²SCAN": "0.010 0.008 0.001", "LAK": "0.009 0.007 0.001", "HSE06": "0.009 0.007 0.001"}, "isotropic_coupling_MHz": {"r²SCAN": 202, "LAK": 178, "HSE06": 171}, "principal_values_MHz": {"r²SCAN": [197, 197, 212], "LAK": [173, 173, 189], "HSE06": [166, 166, 181]}}, {"nucleus": "⁶⁹Ga of atom 66", "neighbours": "O at 1.84, 1.88, 1.99, 1.99 and 2.05 Å; nearest metal Ga at 2.78 Å", "from_the_defect_Å": 4.8, "in_the_perfect_film": "O at 1.84, 1.87, 1.96, 1.98 and 2.05 Å; nearest metal Ga at 2.76 Å", "moved_from_there_Å": 0.02, "spin_in_s,_p_and_d": {"r²SCAN": "0.002 0.003 0.002", "LAK": "0.002 0.003 0.002", "HSE06": "0.002 0.003 0.001"}, "isotropic_coupling_MHz": {"r²SCAN": 42.1, "LAK": 37.9, "HSE06": 39.4}, "principal_values_MHz": {"r²SCAN": [39.1, 39.2, 48.0], "LAK": [34.6, 34.8, 44.3], "HSE06": [36.4, 36.6, 45.2]}}], "ESR_pattern's_standard_deviation_mT": {"whole": {"r²SCAN": 88.4, "LAK": 91.1, "HSE06": 89.3}, "without_the_nucleus_that_adds_most": {"r²SCAN": 12.0, "LAK": 10.2, "HSE06": 10.6}}, "run_times": ["r²SCAN single point with spin, and hyperfine couplings, in VASP (179 atoms): 2,383 s on 16 vCPUs (AMD EPYC).", "LAK single point with spin, and hyperfine couplings, in VASP (179 atoms): 2,775 s on 16 vCPUs (AMD EPYC).", "HSE06 single point with spin, and hyperfine couplings, in VASP (179 atoms): 5,585 s on 32 vCPUs (AMD EPYC)."]}